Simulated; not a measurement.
{"formula": "Zr2NiSiP", "space_group": "P6_3/mmc", "property": "optical response and colour of a metal", "method": {"name": "r²SCAN", "program": "dft", "known_error": "In our tests on 21 metals, its reflectance near 633 nm missed the measured one by 4 percentage points in the median, but by 19 to 28 in copper, TiN and AuAl₂, and in an earlier test by 38 in VN."}, "notes": ["The spectrum is that of independent particles, without local fields or spin–orbit coupling. The free electrons' damping isn't calculated, but taken as 0.1 eV. The transitions between bands are smeared by 0.1 eV, and their lifetimes, which would smooth peaks and dips, are left out.", "A reflectance is a flat surface's at normal incidence, and the colour is that of its mirror reflection in daylight. They and ε are means over polarisations. The film is free-standing and has that mean ε, and the sunlight is AM1.5G. The sphere is far smaller than the wavelength, and a value for a range is a mean over photon energy. The dip is the lowest clear local minimum from 390 to 750 nm, and its place is only rough.", "The lowest plasmon is taken as the first energy at which ε₁ rises through zero with an ε₂ under 2, or under 5 if that zero is sharp. The strongest peak of energy loss can lie far higher. Over 8 eV ε₁ often grazes zero, so the plasmon can be many eV wide, and another zero could have counted. Its energy hasn't been tested against measurement."], "structure": {"cell": {"a": 3.853, "c": 12.909}, "sites": [["Zr", "4f", "1/3", "2/3", 0.6116], ["Ni", "2b", 0, 0, 0.25], ["Si", "2c", "1/3", "2/3", 0.25], ["P", "2a", 0, 0, 0]], "relaxed_in": "r²SCAN", "starting_structure": "a calculated one, made by putting other elements into a structure from the Materials Project or the Crystallography Open Database and relaxing it with the learned potential PET-OMat"}, "values": {"unscreened_plasma_energy_of_free_electrons_eV": 3.66, "least_unscreened_plasma_energy_over_polarisations_eV": 3.46, "polarisation_of_plasmon_and_onset": "along c", "lowest_plasmon_eV": 17.71, "interband_onset_eV": null, "reflectance_percent": {"450 nm": 43, "550 nm": 45, "633 nm": 48, "650 nm": 49}, "permittivity_at_633_nm": {"ε1": 4.2, "ε2": 17}, "dip_in_reflectance": {"wavelength_nm": 480, "reflectance_percent": 41}, "interband_ε2": {"0.5 eV": 31, "0.75 eV": 32, "1 eV": 14, "1.25 eV": 20, "1.5 eV": 21, "2 eV": 16, "3 eV": 17, "5 eV": 9.9}, "colour_CIELAB": {"L*": 73, "a*": 2, "b*": 3, "C*": 4}, "sunlight_absorbed_by_an_opaque_piece_percent": 50, "daylight_through_a_10_nm_film_percent": 30, "width_of_hyperbolic_range_eV": 0.0, "absorption_of_a_small_sphere_in_water_um2_per_um3": {"400 to 700 nm": 13, "700 to 1350 nm": 5.6}, "mean_interband_ε2_from_800_to_2500_nm": 23}, "ground_state": {"method": "r²SCAN", "program": "dft", "energy_above_hull_meV_per_atom": 18, "magnetic_order": "none"}, "notes_on_the_results": {"notes": ["The free electrons' plasma energy is 3.66 eV (3.5 across c and 4.0 along c). The plasmon is given for light polarised along c, where the crystal conducts best. That polarisation's ε₁ first rises through zero at 1.07 eV, but with an ε₂ of 18 that is too damped to count as a plasmon. The lowest zero that is sharp, or has little loss, is the plasmon at 17.71 eV.", "Up to 8 eV, the mean ε₂ of the transitions between bands has local peaks of 22 at 1.4 eV and 17 at 3.0 eV. For light polarised along c, the ε₂ of the transitions between bands is already over 1 at 0.3 eV, the lowest energy that is looked at, so no onset is given. A clear window, in which it stays under 1 just above the plasmon, is looked for only where the plasmon lies under 5 eV.", "At 633 nm, by axis, ε is 7.9 + 15i across c and −3.3 + 20i along c. Depending on the polarisation, it reflects 44% across c and 57% along c, a contrast of 13 points.", "The absorption of a small sphere of it in water has no strong, clear peak between 0.5 and 5 eV, but rises to 47 μm² per μm³ by 5 eV. The sphere's plasmon needs ε₁ near −3.5 and a small ε₂.", "From 1.64 eV to 2.44 eV, ε₁ is negative for one polarisation and positive for another, and that is the widest of several such stretches. But to count as hyperbolic it has to be larger in size than ε₂ in both, and no such range is 0.05 eV wide. Within that stretch it comes nearest at 2.08 eV, where ε is 7.9 + 15i across c and −4.0 + 16i along c."]}, "run_times": {"this_property": ["r²SCAN single point with independent-particle optics (10 atoms, 484 k-points, 132 bands, k·p interpolation between the k-points): 90 s on 4 vCPUs (AMD EPYC)."]}}